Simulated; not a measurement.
{"formula": "Mg4Pd3Pt2", "space_group": "P-3m1", "property": "orbital make-up of the electronic states", "method": {"name": "r²SCAN, with Löwdin's projections of the states", "program": "our DFT code", "known_error": "In our tests on 61 crystals, our DFT code and VASP agreed within 0.05 eV on a centre and 1 point on a share nine times in ten, but another choice of orbitals often changes a share by 10 to 60% of itself, and typically moves a centre by 0.1 eV, or by 0.3 for an early metal's d and 0.7 for a metal's p."}, "notes": ["Our DFT code projects the states on free atoms' orbitals, made orthogonal by Löwdin's method, and our own script averages over energy, so counts and shares are approximate.", "A shell's centre is the mean energy of the middle 80% of its filled states, over all its element's atoms, and its marks are the means around their 10% and 90% points. Its count includes its share of the bonds, so a formally empty shell has one too.", "Energies are from the Fermi level, and states are counted down to −12 eV. A shell may have gaps between its marks, so its centre is a mean and needn't be a level. Weight in a distant band can pull a mark far out, and the centre too.", "Densities of states are of both spins, and are converged to about 5%, except beside narrow peaks and in dips. Those at the Fermi level are averaged over about 0.1 eV, so beside a steep edge they take in its tail.", "These states are calculated without spin–orbit coupling, which would split Pt 5d."], "caution": "Some of these results are doubtful; see the notes after them.", "structure": {"cell": {"a": 4.406, "c": 8.305}, "sites": [["Mg", "2c", 0, 0, 0.3287], ["Mg", "2d", "1/3", "2/3", 0.1071], ["Pd", "1a", 0, 0, 0], ["Pd", "2d", "1/3", "2/3", 0.43], ["Pt", "2d", "1/3", "2/3", 0.779]], "relaxed_in": "r²SCAN", "starting_structure": "a calculated one from the Alexandria database"}, "values": {"filled_shells": {"Pd 4d": {"electrons_per_atom": 9.6, "centre_eV": -2.81, "lower_mark_eV": -4.4, "upper_mark_eV": -1.2}, "Pt 5d": {"electrons_per_atom": 9.4, "centre_eV": -3.11, "lower_mark_eV": -4.5, "upper_mark_eV": -1.5}}, "states_at_the_fermi_level_per_eV_per_atom": 0.29, "mean_states_per_eV_per_atom_in_ranges_from_the_fermi_level": {"−1.5 to 0 eV": 0.65, "−0.3 to 0 eV": 0.36, "0 to 0.3 eV": 0.27, "0 to 1.5 eV": 0.29}, "shares_at_the_fermi_level_percent": {"Pd 4d": 23, "Pt 5d": 13, "the rest": 65}, "states_at_the_fermi_level_per_eV_per_atom_of_its_element": {"Pd 4d": 0.2, "Pt 5d": 0.16}}, "ground_state": {"method": "r²SCAN", "program": "our DFT code", "energy_above_hull_meV_per_atom": 60, "magnetic_order": "none"}, "notes_on_the_results": {"notes": ["Within 1.5 eV of the Fermi level the density of states, per eV and atom and averaged over about 0.1 eV, is highest (1.41) at −1.35 eV. Within 1.5 eV of the Fermi level it is lowest (0.26) at +0.10 eV.", "The rest of the states lies in shells that aren't named, such as most elements' outer s, or in no orbital, as between the atoms. At the Fermi level it is so large that the named shells are a poor description. Most metals' empty p shells aren't projected on, so their neighbours' counts and shares take in part of that weight."]}, "run_times": {"this_property": ["Our DFT code, r²SCAN single point with density of states (9 atoms, 405 k-points, 2,312-point k-mesh for the density of states): 15 s on 16 vCPUs (AMD EPYC)."]}}